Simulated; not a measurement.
{"formula": "ScGaAl2O6", "space_group": "C2/c", "property": "phonon spectrum", "method": {"name": "harmonic phonons by finite displacements in r²SCAN", "program": "The DFT code for the forces and phonopy 4.13 for the interpolation, with our own scripts for the force constants and sums", "known_error": "In our tests of r²SCAN on insulators without moments, the highest optical frequency at Γ, without any longitudinal shift, was typically 1.3% from the measured one (91 crystals) and the entropy at 298 K 1.2% (62), with nine in ten within about 6 and 4%, but one soft polar mode was 30% too low."}, "notes": ["The force constants are from frozen waves at 6 distinct wavevectors, on a superlattice that is at least 10 Å across.", "The LO–TO splitting is from Born charges and ε∞ found by perturbation theory with r²SCAN.", "The optical frequencies at Γ are without the shift of the longitudinal modes.", "The sums over the modes are given whether or not the crystal survives to each temperature, and leave out anharmonicity and thermal expansion.", "An instability between the calculated wavevectors could be missed, as could a weak one to a uniform strain.", "The Debye temperature is that of a Debye spectrum with the same mean frequency, and can lie far from the usual one, which rests on the sound waves.", "The dispersion's lines are in the reciprocal axes of the conventional cell, and run from Γ up to the wave that doubles the primitive cell. A point with * is interpolated, which is least sure for the lowest branches, and can make a real mode imaginary. At ζ = 0 the longitudinal modes have their shift for that direction.", "Wavevectors q are in the reciprocal axes of the conventional cell.", "The remaining notes are on the crystal's structure and ground state.", "The gap in r²SCAN is typically 20 to 30% too narrow, by our tests."], "values": {"has_imaginary_modes": false, "highest_frequency_cm-1": 901, "optical_frequencies_at_gamma_cm-1": [113, 154, 156, 167, 180, 204, 206, 214, 217, 222, 234, 257, 259, 278, 298, 300, 309, 313, 313, 337, 345, 367, 374, 375, 388, 388, 411, 413, 415, 425, 434, 461, 474, 479, 479, 481, 519, 520, 552, 562, 562, 614, 641, 642, 677, 685, 688, 695, 718, 727, 733, 739, 753, 776, 786, 809, 812], "highest_longitudinal_frequency_at_gamma_cm-1": 901, "frequencies_at_zone_boundary_cm-1": {"q = (1/2, 1/2, 0)": [97, 110, 115, 117, 135, 147, 163, 185, 197, 202, 214, 231, 241, 251, 256, 260, 278, 288, 298, 309, 325, 327, 338, 346, 363, 365, 369, 381, 392, 398, 414, 426, 435, 452, 458, 468, 484, 491, 494, 511, 520, 538, 563, 585, 625, 635, 653, 684, 695, 696, 722, 724, 726, 731, 757, 768, 780, 782, 805, 893], "q = (1, 0, 0)": [102, 110, 117, 134, 154, 167, 169, 182, 183, 198, 220, 222, 227, 264, 267, 270, 277, 280, 284, 285, 323, 334, 347, 350, 355, 369, 375, 389, 390, 412, 424, 430, 432, 436, 447, 452, 469, 492, 492, 493, 516, 545, 577, 594, 610, 637, 649, 687, 694, 716, 721, 725, 725, 726, 755, 761, 773, 791, 811, 893], "q = (0, 0, 1/2)": [128, 128, 133, 133, 146, 146, 173, 173, 195, 195, 206, 206, 257, 257, 266, 266, 281, 281, 307, 307, 313, 313, 326, 326, 343, 343, 364, 364, 378, 378, 416, 416, 447, 447, 467, 467, 483, 483, 506, 506, 526, 526, 587, 587, 648, 648, 667, 667, 693, 693, 713, 713, 744, 744, 776, 776, 783, 783, 835, 835], "q = (1, 0, 1/2)": [134, 134, 144, 144, 166, 166, 177, 177, 200, 200, 207, 207, 237, 237, 258, 258, 284, 284, 301, 301, 324, 324, 343, 343, 359, 359, 384, 384, 398, 398, 414, 414, 425, 425, 453, 453, 475, 475, 492, 492, 510, 510, 575, 575, 638, 638, 688, 688, 694, 694, 715, 715, 749, 749, 771, 771, 805, 805, 815, 815], "q = (1/2, 1/2, 1/2)": [135, 135, 136, 142, 146, 154, 178, 180, 202, 204, 220, 223, 239, 243, 251, 274, 278, 288, 290, 307, 313, 324, 333, 335, 338, 354, 361, 366, 394, 395, 406, 416, 422, 447, 458, 461, 474, 494, 502, 515, 516, 519, 559, 597, 635, 650, 674, 684, 695, 700, 710, 712, 739, 750, 763, 767, 791, 804, 820, 833]}, "dispersion_cm-1": {"(ζ, 0, 0)": {"ζ = 0": [0, 0, 0, 113, 155, 156, 167, 180, 204, 206, 214, 222, 230, 255, 259, 268, 278, 298, 300, 309, 313, 313, 337, 365, 367, 374, 375, 388, 401, 411, 415, 419, 425, 434, 461, 474, 479, 479, 496, 519, 520, 552, 562, 562, 632, 641, 642, 677, 688, 695, 718, 726, 733, 739, 753, 775, 776, 809, 812, 874], "ζ = 1/2*": [68, 78, 125, 128, 141, 149, 177, 178, 191, 192, 219, 221, 226, 255, 260, 268, 286, 290, 305, 309, 320, 325, 326, 357, 360, 370, 382, 389, 394, 406, 410, 414, 430, 451, 451, 464, 469, 481, 502, 512, 517, 542, 561, 587, 627, 637, 648, 684, 692, 701, 717, 726, 727, 731, 757, 768, 778, 798, 811, 883], "ζ = 1": [102, 110, 117, 134, 154, 167, 169, 182, 183, 198, 220, 222, 227, 264, 267, 270, 277, 280, 284, 285, 323, 334, 347, 350, 355, 369, 375, 389, 390, 412, 424, 430, 432, 436, 447, 452, 469, 492, 492, 493, 516, 545, 577, 594, 610, 637, 649, 687, 694, 716, 721, 725, 725, 726, 755, 761, 773, 791, 811, 893]}, "(0, ζ, 0)": {"ζ = 0": [0, 0, 0, 113, 154, 156, 167, 180, 204, 214, 217, 222, 223, 234, 257, 278, 279, 298, 302, 309, 313, 313, 337, 345, 367, 375, 381, 388, 388, 411, 413, 415, 434, 461, 474, 479, 479, 481, 505, 519, 548, 552, 562, 595, 614, 641, 642, 677, 685, 691, 713, 718, 727, 739, 747, 753, 776, 786, 812, 901], "ζ = 1/2*": [67, 100, 132, 134, 140, 148, 156, 174, 194, 206, 213, 228, 233, 246, 253, 269, 274, 290, 292, 307, 314, 336, 337, 354, 359, 370, 374, 385, 396, 400, 415, 426, 437, 451, 461, 468, 483, 484, 488, 516, 517, 553, 579, 584, 609, 645, 648, 682, 694, 698, 713, 724, 727, 733, 743, 770, 781, 790, 801, 897], "ζ = 1": [102, 110, 117, 134, 154, 167, 169, 182, 183, 198, 220, 222, 227, 264, 267, 270, 277, 280, 284, 285, 323, 334, 347, 350, 355, 369, 375, 389, 390, 412, 424, 430, 432, 436, 447, 452, 469, 492, 492, 493, 516, 545, 577, 594, 610, 637, 649, 687, 694, 716, 721, 725, 725, 726, 755, 761, 773, 791, 811, 893]}, "(0, 0, ζ)": {"ζ = 0": [0, 0, 0, 113, 155, 156, 167, 180, 204, 206, 214, 218, 222, 245, 259, 262, 278, 298, 300, 309, 313, 313, 337, 358, 367, 374, 375, 388, 390, 411, 415, 425, 434, 461, 463, 474, 479, 479, 492, 520, 551, 552, 562, 562, 635, 641, 642, 677, 688, 695, 700, 718, 733, 739, 753, 771, 776, 809, 812, 877], "ζ = 1/4*": [78, 81, 121, 136, 151, 153, 165, 174, 197, 199, 207, 208, 236, 249, 264, 267, 269, 288, 300, 304, 308, 312, 330, 350, 351, 365, 370, 381, 398, 400, 420, 430, 439, 448, 452, 456, 479, 487, 500, 519, 529, 535, 572, 585, 633, 652, 655, 683, 684, 696, 701, 719, 742, 744, 756, 769, 789, 802, 804, 866], "ζ = 1/2": [128, 128, 133, 133, 146, 146, 173, 173, 195, 195, 206, 206, 257, 257, 266, 266, 281, 281, 307, 307, 313, 313, 326, 326, 343, 343, 364, 364, 378, 378, 416, 416, 447, 447, 467, 467, 483, 483, 506, 506, 526, 526, 587, 587, 648, 648, 667, 667, 693, 693, 713, 713, 744, 744, 776, 776, 783, 783, 835, 835]}}, "density_of_states": {"bin_width_cm-1": 50, "percent_of_modes": [0, 1, 7, 7, 8, 9, 8, 9, 7, 9, 5, 3, 3, 6, 7, 6, 3, 1]}, "mean_frequency_cm-1": 437, "mean_frequency_by_element_cm-1": {"Sc": 293, "Ga": 216, "Al": 469, "O": 487}, "debye_temperature_of_the_mean_frequency_K": 838, "widest_gap_cm-1": 0, "zero_point_energy_meV_per_atom": 81.3, "vibrational_free_energy_meV_per_atom": {"50 K": 81, "100 K": 81, "200 K": 75, "298 K": 63, "600 K": -6, "1000 K": -151}, "vibrational_entropy_J_per_K_mol_atoms": {"50 K": 0.4, "100 K": 2.5, "200 K": 8.6, "298 K": 14.5, "600 K": 28.7, "1000 K": 40.6}, "isochoric_heat_capacity_J_per_K_mol_atoms": {"50 K": 1.3, "100 K": 5.3, "200 K": 12.6, "298 K": 17.2, "600 K": 22.4, "1000 K": 24.0}, "isochoric_specific_heat_at_298_K_J_per_g_K": 0.651, "mean_on_site_force_constant_N_per_m": {"Sc": 284, "Ga": 253, "Al": 424, "O": 261}, "rms_displacement_along_one_axis_at_298_K_Å": {"Sc": 0.066, "Ga": 0.066, "Al": 0.062, "O": 0.071}, "rms_displacement_along_one_axis_at_0_K_Å": {"Sc": 0.041, "Ga": 0.037, "Al": 0.042, "O": 0.052}, "rms_displacement_by_axis_at_298_K_Å": {"Sc": {"a": 0.079, "b": 0.06, "c": 0.059}, "Ga": {"a": 0.072, "b": 0.07, "c": 0.056}, "Al": {"a": 0.061, "b": 0.065, "c": 0.059}, "O": {"a": 0.073, "b": 0.073, "c": 0.067}}}, "structure": {"cell": {"a": 9.406, "b": 8.906, "c": 5.142, "beta": 99.63}, "sites": [["Sc", "4e", 0, 0.0984, 0.25], ["Ga", "4e", 0, 0.7178, 0.25], ["Al", "8f", 0.19, 0.4106, 0.2968], ["O", "8f", 0.1105, 0.2637, 0.0979], ["O", "8f", 0.1184, 0.0947, 0.6336], ["O", "8f", 0.1367, 0.4226, 0.6148]], "relaxed_in": "r²SCAN", "starting_structure": "a calculated one from the Alexandria database"}, "ground_state": {"method": "r²SCAN", "program": "dft", "energy_above_hull_meV_per_atom": 64, "magnetic_order": "none"}, "notes_on_the_results": {"notes": ["The zone's boundary is listed only where a wave doubles the cell. The softest mode there has 31% of its kinetic energy on Ga, 26% on Sc, 24% on O and 19% on Al. Sc moves furthest.", "The spectrum has no gap wider than 6 cm⁻¹."]}, "run_times": {"this_property": ["r²SCAN single point, 33 runs (20 atoms, 64 k-points): 20 to 27 s each on 4 vCPUs (AMD EPYC), summing to 13 min.", "r²SCAN single point, 106 runs (40 atoms, 32 k-points): 11 to 23 s each on 16 vCPUs (AMD EPYC), summing to 27 min.", "r²SCAN DFPT permittivity and Born charges with their ground state (20 atoms, 48 k-points, further k-points of its own for the field's response): 15 s on 16 vCPUs (AMD EPYC).", "phonopy, phonon spectrum and thermal properties from given force constants (20 atoms): 6 s on 4 vCPUs (AMD EPYC).", "phonopy, phonon density of states from given force constants (20 atoms): 4 s on 4 vCPUs (AMD EPYC).", "phonopy, phonon dispersion from given force constants (20 atoms): 2 s on 4 vCPUs (AMD EPYC).", "Together these used 8.1 vCPU-hours."]}}